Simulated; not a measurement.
{"formula": "AgS2O6F2", "space_group": "P-1", "property": "effective masses", "method": {"name": "r²SCAN+rVV10 without spin–orbit coupling or phonons, as the bare bands' conductivity masses, averaged over each edge's carriers at 300 K", "program": "The DFT code and BoltzTraP2 26.3.1"}, "notes": ["A carrier's mass is the harmonic mean over directions.", "The distance to the next band is the least at one k-point, among the states within 0.1 eV of the edge.", "The moments are held in their order, which a real crystal may have lost at 300 K. Another order, even of nearly the same energy, can halve or double a heavy mass.", "Values are capped at 50 mₑ. A heavier mass is only rough, and the interpolation's noise can make it far too light.", "The remaining notes are on the crystal's structure and ground state.", "Without a U, the gap in r²SCAN+rVV10 of a compound with moments on an open d shell can be several times too narrow.", "r²SCAN+rVV10 can choose the wrong magnetic order, or give one to a crystal that really has none."], "caution": "Some of these results are doubtful; see the notes after them.", "values": {"electron_mass_mₑ": 11, "electron_masses_by_direction_mₑ": {"at 2° from a": 3.8, "at 18° from [011]": "over 50", "at 25° from the normal to the ac plane": "over 50"}, "electron_mass_within_layers_mₑ": 7.4, "electron_density_of_states_mass_mₑ": 14, "effective_density_of_conduction_states_at_300_K_per_cm3": 1.4e+21, "distance_to_the_next_conduction_band_of_its_spin_eV": 4.44, "hole_mass_mₑ": 4.4, "hole_masses_by_direction_mₑ": {"at 5° from the normal to the ac plane": 2.0, "at 4° from a": 5.9, "normal to the ab plane": "over 50"}, "hole_mass_within_layers_mₑ": 3.0, "hole_density_of_states_mass_mₑ": 7.2, "effective_density_of_valence_states_at_300_K_per_cm3": 4.9e+20, "distance_to_the_next_valence_band_of_its_spin_eV": 0.01}, "structure": {"cell": {"a": 4.903, "b": 5.091, "c": 7.015, "alpha": 92.54, "beta": 91.32, "gamma": 118}, "sites": [["Ag", "1a", 0, 0, 0], ["S", "2i", 0.3393, 0.679, 0.7581], ["O", "2i", 0.0537, 0.6808, 0.8115], ["O", "2i", 0.3502, 0.4093, 0.793], ["O", "2i", 0.3842, 0.0429, 0.1823], ["F", "2i", 0.3268, 0.6895, 0.5365]], "relaxed_in": "r²SCAN+rVV10", "starting_structure": "a calculated one from the Alexandria database"}, "ground_state": {"method": "r²SCAN+rVV10", "program": "dft", "energy_above_hull_meV_per_atom": 0, "magnetic_order": "antiferromagnetic"}, "notes_on_the_results": {"notes": ["Electrons: 3.77 mₑ at 2° from a, 69 at 18° from [011] and 230 at 25° from the normal to the ac plane, with a harmonic mean of 10.6. Within the layers the mass runs from 3.77 mₑ along a to 180 at 4° from the normal to the ac plane, with a harmonic mean of 7.39, or 7.02 with the heavier counted as 50. Their density-of-states mass, with all bands and valleys, is 14.4 mₑ. At the edge's own wavevector, the next band of its spin lies 5.75 eV higher. Among the states within 0.1 eV of the edge, that vertical distance falls to about 4.44 eV.", "Holes: 1.97 mₑ at 5° from the normal to the ac plane, 5.88 at 4° from a and 310 normal to the ab plane, with a harmonic mean of 4.41. Within the layers the mass runs from 1.97 mₑ at 5° from the normal to the ac plane to 5.88 at 4° from a, with a harmonic mean of 2.95. Their density-of-states mass, with all bands and valleys, is 7.22 mₑ. At the edge's own wavevector, the next band of its spin lies 0.19 eV lower. Among the states within 0.1 eV of the edge, that vertical distance falls to about 0.01 eV.", "The gap of these bands, 0.81 eV, is well under HSE06's, 2.21, so their edges may be other states than the real ones, or have other shapes.", "The magnetic cell is twice as large as the crystal's primitive cell. That folds the bands, so the next band can be the same one, brought from another wavevector.", "The remaining notes are on the crystal's structure and ground state.", "The crystal's relaxation began in space group P-3 with 11 atoms in the primitive cell, and didn't keep that symmetry."], "on_the_method": {"known_error": "We have no test on magnets or on bands as narrow as its electrons' and holes', whose masses depend strongly on the functional, and whose real carriers often hop as small polarons."}}, "run_times": {"this_property": ["r²SCAN+rVV10 single point with band energies, 6 runs (22 atoms, 144 k-points, spin-polarised): from 27 s (bands at 1 k-point) to 50 s (bands at 320 k-points) on 16 vCPUs (AMD EPYC), summing to 3.9 min.", "BoltzTraP2, band interpolation and Boltzmann transport (22 atoms, 8 bands, 611 irreducible k-points): 7 s on 4 vCPUs (Intel Xeon).", "Together these used 63 vCPU-minutes."]}}